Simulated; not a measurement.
{"formula": "Li5AlCl8", "space_group": "Cmmm", "property": "effective masses", "method": {"name": "r²SCAN without spin–orbit coupling or phonons, as the bare bands' conductivity masses, averaged over each edge's carriers at 300 K", "program": "The DFT code and BoltzTraP2 26.3.1", "known_error": "We have no test on bands as narrow as its holes', whose masses depend strongly on the functional, and whose real carriers often hop as small polarons, while in our tests the electrons' masses of 12 semiconductors were 8% off HSE06's."}, "notes": ["A carrier's mass is the harmonic mean over directions.", "The distance to the next band is the least at one k-point, among the states within 0.1 eV of the edge.", "Coordinates of k are in the reciprocal axes of the conventional cell.", "The remaining notes are on the crystal's structure and ground state.", "The gap of a halide in r²SCAN is typically 25 to 35% too narrow, by our tests."], "values": {"electron_mass_mₑ": 0.99, "electron_masses_by_direction_mₑ": {"along c": 0.74, "along a": 0.85, "along b": 1.9}, "electron_density_of_states_mass_mₑ": 1.5, "effective_density_of_conduction_states_at_300_K_per_cm3": 4.5e+19, "conduction_bottom_at": "Γ", "distance_to_the_next_conduction_band_eV": 1.53, "hole_mass_mₑ": 3.3, "hole_masses_by_direction_mₑ": {"along a": 2.1, "along b": 4.2, "along c": 5.6}, "hole_density_of_states_mass_mₑ": 7.1, "effective_density_of_valence_states_at_300_K_per_cm3": 4.8e+20, "valence_top_at": "zone-boundary point k = (0, 0, 0.5)", "distance_to_the_next_valence_band_eV": 0.0}, "structure": {"cell": {"a": 7.234, "b": 10.156, "c": 7.214}, "sites": [["Li", "2a", 0, 0, 0], ["Li", "8m", 0.25, 0.25, 0.2333], ["Al", "2d", 0, 0, 0.5], ["Cl", "4i", 0, 0.2486, 0], ["Cl", "4j", 0, 0.2306, 0.5], ["Cl", "8o", 0.2277, 0, 0.2715]], "relaxed_in": "r²SCAN", "starting_structure": "a calculated one, made by putting other elements into a structure from the Materials Project or the Crystallography Open Database and relaxing it with the learned potential PET-OMat"}, "ground_state": {"method": "r²SCAN", "program": "dft", "energy_above_hull_meV_per_atom": 8, "magnetic_order": "none"}, "run_times": {"this_property": ["r²SCAN single point with band energies (14 atoms, 48 k-points, bands at 42 k-points): 19 s on 4 vCPUs (Intel Xeon).", "r²SCAN single point with band energies, 5 runs (14 atoms, 48 k-points): from 7 s (bands at 242 k-points) to 15 s (bands at 320 k-points) on 16 vCPUs (Intel Xeon), summing to 50 s.", "BoltzTraP2, band interpolation and Boltzmann transport (14 atoms, 9 bands, 582 irreducible k-points): 20 s on 4 vCPUs (AMD EPYC).", "Together these used 16 vCPU-minutes."]}}